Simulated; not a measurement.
{"formula": "Ba3ZnNb2O9", "space_group": "P-3m1", "property": "elastic stiffness", "method": {"name": "r²SCAN, from the stresses under strains of about 1% with the atoms relaxed, at 0 K", "program": "dft", "known_error": "In our tests of r²SCAN on semiconductors and insulators without moments, the bulk modulus was typically 6% from the measured one (167 crystals), and the shear modulus 4%, mostly too high (57)."}, "notes": ["The constants are the independent ones, in Voigt's notation, with x along a and y in the plane of a and b.", "The first three moduli are a polycrystal's, as Hill's means of Reuss's and Voigt's bounds, and they give the sound speeds and the Debye temperature. The hydrostatic bulk modulus is a single crystal's, in the limit of zero pressure. The minimum conductivity is Cahill's estimate of what vibrations alone would carry in the same solid fully disordered, at high temperature, and isn't the crystal's.", "An elastically stable crystal can still have unstable vibrations.", "The remaining notes are on the crystal's structure and ground state.", "In a wide-gap oxide of Ti, V, Nb, Ta, Mo or W, the gap in r²SCAN is typically 0 to 15% below the measured edge of absorption, by our tests."], "values": {"bulk_modulus_GPa": 148, "shear_modulus_GPa": 71.8, "young_modulus_GPa": 185, "poisson_ratio": 0.29, "elastically_stable": true, "elastic_constants_GPa": {"C11": 260, "C12": 98.4, "C13": 84.3, "C33": 278, "C44": 60.2, "C14": 20.0}, "density_g_per_cm3": 6.5, "hydrostatic_bulk_modulus_GPa": 148, "bulk_modulus_bounds_GPa": [148, 148], "shear_modulus_bounds_GPa": [68.0, 75.7], "universal_anisotropy_index": 0.57, "bulk_over_shear_modulus": 2.06, "young_moduli_along_x_y_z_GPa": [200, 200, 239], "linear_compressibilities_along_x_y_z_per_TPa": [2.27, 2.27, 2.22], "longitudinal_sound_speed_km_per_s": 6.13, "transverse_sound_speed_km_per_s": 3.32, "mean_sound_speed_km_per_s": 3.71, "debye_temperature_K": 461, "minimum_lattice_thermal_conductivity_W_per_m_K": 1.2}, "measured": ["Measured: density 6.511 g/cm³ (1:2 ordered hexagonal perovskite, theoretical density from lattice parameters)."], "structure": {"cell": {"a": 5.789, "c": 7.11}, "sites": [["Ba", "1a", 0, 0, 0], ["Ba", "2d", "1/3", "2/3", 0.3352], ["Zn", "1b", 0, 0, 0.5], ["Nb", "2d", "1/3", "2/3", 0.8227], ["O", "3e", 0.5, 0, 0], ["O", "6i", 0.1722, 0.8278, 0.6757]], "relaxed_in": "r²SCAN", "starting_structure": "a calculated one from the Materials Project"}, "ground_state": {"method": "r²SCAN", "program": "dft", "energy_above_hull_meV_per_atom": 0, "magnetic_order": "none"}, "run_times": {"this_property": ["r²SCAN relaxation in a fixed cell for the elastic constants, 4 runs (15 atoms, 100 k-points): from 15 s (3 steps) to 77 s (5 steps) on 4 vCPUs, summing to 2.3 min.", "r²SCAN relaxation in a fixed cell for the elastic constants (15 atoms, 100 k-points, 5 steps): 4 s on one H100 GPU.", "Together these used 9.3 vCPU-minutes and 4 s of an H100."]}}